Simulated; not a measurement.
{"title": "The resistivity that TiSi2's own point defects add", "method": "Plane-wave PAW DFT, at 570 eV with a Fermi–Dirac smearing of 0.1 eV. In a small cell of 96 sites, r²SCAN relaxed each defect from one or more shaken starts with no symmetry, and the lowest end was searched for lower electronic and magnetic states in each functional but LAK, which is run without spin, and only where r²SCAN finds no moment. A moment that gains under 0.01 eV is dropped. That form, and up to two within 0.2 eV of it, were then relaxed with their symmetry held in a large cell of 192 sites at the crystal's own lattice, which chose between them. The resistivity is that of a lone defect in the infinite metal, to all orders in the large cell's self-consistent potential (on 3×3×3 k-points), and is averaged over its equivalent sites and orientations. One at.% is one defect for each 100 of the crystal's atoms. PBEsol, RPBE and LAK take the same structure, scaled to their own volume of the crystal. It's the cold, dilute limit, with no phonons, clusters or Kondo effect, and with no spin–orbit coupling unless that is named.", "our tests": "In our r²SCAN tests on about ten symmetric defects in six good metals, a denser mesh or a smearing of 0.04 eV changed the resistivity by at most 2%, and a cell of half the size by at most 4% (or 5% for one very weak scatterer). On 28 impurities' places, about twice as many fresh starts of the same kinds found nothing lower by more than about 0.01 eV, but other kinds of start often did. The functionals' spread is no bound on the error.", "lab check": "This method passed its lab check on elemental metals. The main method differed from the measured residual resistivities of 67 solutes and vacancies, in 12 elemental metals, by 30% on average, where our limit for passing is 35%. The 6 vacancies were off by a factor of 1.6 on average (5 too high), and the 12 solutes in cobalt by a factor of 1.6 on average (11 too low). The worst was a magnetic solute, too low by a factor of 4.9 in r²SCAN, but within a quarter in three other functionals. The main method differed from 6 less certain values, among them Ru's only two, by a factor of 2.3 on average. We found no measurement for Rh, Ir or a compound.", "host": {"formula": "TiSi2", "structure": "C54", "space group": "Fddd (70)", "a, b and c in r²SCAN, Å": [4.779, 8.229, 8.523]}, "defects": [{"defect": "Ti begun between the sites, with a host atom displaced", "the added resistivity in the dilute limit, in µΩ·cm per at.%, as a mean over directions": {"r²SCAN": 24.1, "PBEsol": 24.5, "RPBE": 24.3, "LAK": 23.4}, "the methods' range, as % of their mean": 5, "that resistivity along each axis, in r²SCAN": {"a": 20.9, "b": 24.0, "c": 27.4}, "that resistivity from the small cell, in r²SCAN": {"relaxed": 24.5}, "the relaxed defect, in r²SCAN": {"nearest atoms' distances from it, Å (and those of their sites in the perfect crystal)": ["2 Si at 2.41 (1.26)", "2 Ti at 2.51 (2.32)", "2 Si at 2.67 (2.66)", "2 Si at 2.70 (2.72)"], "largest move of a host atom, Å": 1.22, "swelling of the crystal at a fixed number of sites, Å³, from the stress": 23.2, "Bader charge, e": 0.92, "host atoms' median Bader charges, e": {"Ti": 1.25, "Si": -0.62}}, "search": {"starts": 4, "of which ended in this form": 2, "next lowest ends, in r²SCAN": [{"eV higher, in the small cell": 0.41, "nearest atoms": {"Si": 8, "Ti": 5}, "shortest distance, Å": 2.55}, {"eV higher, in the small cell": 0.42, "nearest atoms": {"Si": 7, "Ti": 4}, "shortest distance, Å": 2.36}]}, "doubts": ["Some of these results are doubtful; see the notes after them."], "notes_on_the_results": {"doubts": ["A host atom has moved 1.22 Å from its site, so the name says only how the defect began, and the method is less reliable for it."]}}, {"defect": "Si begun between the sites, with a host atom displaced", "the added resistivity in the dilute limit, in µΩ·cm per at.%, as a mean over directions": {"r²SCAN": 8.83, "PBEsol": 8.44, "RPBE": 8.77, "LAK": 8.9}, "the methods' range, as % of their mean": 5, "that resistivity along each axis, in r²SCAN": {"a": 7.23, "b": 9.88, "c": 9.37}, "that resistivity from the small cell, in r²SCAN": {"relaxed": 9.3}, "the relaxed defect, in r²SCAN": {"nearest atoms' distances from it, Å (and those of their sites in the perfect crystal)": ["1 Si at 2.24 (1.85)", "1 Si at 2.25 (1.87)", "1 Si at 2.26 (1.22)", "1 Si at 2.40 (2.21)", "1 Ti at 2.47 (2.39)", "1 Ti at 2.60 (2.63)", "1 Ti at 2.62 (2.58)", "1 Ti at 2.72 (2.78)"], "largest move of a host atom, Å": 1.22, "swelling of the crystal at a fixed number of sites, Å³, from the stress": 18.3, "Bader charge, e": -0.81, "host atoms' median Bader charges, e": {"Ti": 1.25, "Si": -0.62}}, "search": {"starts": 6, "of which ended in this form": 2, "next lowest ends, in r²SCAN": [{"eV higher, in the large cell": 0.0, "nearest atoms": {"Si": 5, "Ti": 4}, "shortest distance, Å": 2.25}, {"eV higher, in the large cell": 0.02, "nearest atoms": {"Si": 4, "Ti": 5}, "shortest distance, Å": 2.26}, {"eV higher, in the small cell": 0.04, "nearest atoms": {"Si": 4, "Ti": 4}, "shortest distance, Å": 2.28}]}, "doubts": ["Some of these results are doubtful; see the notes after them."], "notes_on_the_results": {"doubts": ["A host atom has moved 1.22 Å from its site, so the name says only how the defect began, and the method is less reliable for it.", "Another form lies within 0.04 eV, and may be the real one."]}}, {"defect": "a vacancy on the Ti site", "the added resistivity in the dilute limit, in µΩ·cm per at.%, as a mean over directions": {"r²SCAN": 33.2, "PBEsol": 34.2, "RPBE": 33.1, "LAK": 32.4}, "the methods' range, as % of their mean": 5, "that resistivity along each axis, in r²SCAN": {"a": 33.0, "b": 30.4, "c": 36.2}, "that resistivity from the small cell, in r²SCAN": {"relaxed": 33.1, "with the host's atoms left on their sites": 34.2}, "the relaxed defect, in r²SCAN": {"nearest atoms' distances from the empty site, Å (and those of their sites in the perfect crystal)": ["4 Si at 2.42 (2.55)", "4 Si at 2.73 (2.74)", "2 Si at 2.79 (2.78)"], "largest move of a host atom, Å": 0.14, "swelling of the crystal at a fixed number of sites, Å³, from the stress": -3.6}, "search": {"starts": 1}}, {"defect": "a vacancy on the Si site", "the added resistivity in the dilute limit, in µΩ·cm per at.%, as a mean over directions": {"r²SCAN": 28.5, "PBEsol": 28.5, "RPBE": 28.2, "LAK": 28.5}, "the methods' range, as % of their mean": 1, "that resistivity along each axis, in r²SCAN": {"a": 27.0, "b": 27.0, "c": 31.5}, "that resistivity from the small cell, in r²SCAN": {"relaxed": 28.5, "with the host's atoms left on their sites": 28.7}, "the relaxed defect, in r²SCAN": {"nearest atoms' distances from the empty site, Å (and those of their sites in the perfect crystal)": ["2 Si at 2.53 (2.52)", "2 Ti at 2.53 (2.55)", "1 Si at 2.60 (2.67)", "2 Si at 2.71 (2.79)", "2 Ti at 2.75 (2.74)", "1 Ti at 2.80 (2.78)", "2 Si at 3.14 (3.19)", "2 Si at 3.15 (3.19)"], "largest move of a host atom, Å": 0.08, "swelling of the crystal at a fixed number of sites, Å³, from the stress": -0.2}, "search": {"starts": 1}}, {"defect": "Ti on the Si site", "the added resistivity in the dilute limit, in µΩ·cm per at.%, as a mean over directions": {"r²SCAN": 26.7, "PBEsol": 27.8, "RPBE": 27.2, "LAK": 25.6}, "the methods' range, as % of their mean": 8, "that resistivity along each axis, in r²SCAN": {"a": 26.0, "b": 28.9, "c": 25.3}, "that resistivity from the small cell, in r²SCAN": {"relaxed": 26.7, "with the host's atoms left on their sites": 26.8}, "the relaxed defect, in r²SCAN": {"nearest atoms' distances from it, Å (and those of their sites in the perfect crystal)": ["2 Si at 2.60 (2.55)", "2 Ti at 2.62 (2.52)", "2 Si at 2.71 (2.74)", "1 Si at 2.74 (2.78)", "1 Ti at 2.77 (2.67)", "2 Ti at 2.83 (2.79)", "2 Si at 3.05 (3.13)", "2 Si at 3.19 (3.26)"], "largest move of a host atom, Å": 0.11, "distance from the site's middle, Å": 0.11, "swelling of the crystal at a fixed number of sites, Å³, from the stress": 6.6, "Bader charge, e": 1.01, "host atoms' median Bader charges, e": {"Ti": 1.25, "Si": -0.63}}, "search": {"starts": 1}}, {"defect": "Si on the Ti site", "the added resistivity in the dilute limit, in µΩ·cm per at.%, as a mean over directions": {"r²SCAN": 22.5, "PBEsol": 23.1, "RPBE": 23.0, "LAK": 21.7}, "the methods' range, as % of their mean": 6, "that resistivity along each axis, in r²SCAN": {"a": 22.5, "b": 21.4, "c": 23.6}, "that resistivity from the small cell, in r²SCAN": {"relaxed": 21.7, "with the host's atoms left on their sites": 15.1}, "the relaxed defect, in r²SCAN": {"nearest atoms' distances from it, Å (and those of their sites in the perfect crystal)": ["1 Si at 2.47 (2.20)", "2 Si at 2.47 (2.45)", "2 Si at 2.64 (2.51)", "2 Si at 2.74 (2.77)", "2 Ti at 2.81 (2.85)"], "largest move of a host atom, Å": 0.27, "distance from the site's middle, Å": 0.58, "swelling of the crystal at a fixed number of sites, Å³, from the stress": 1.4, "Bader charge, e": -0.07, "host atoms' median Bader charges, e": {"Ti": 1.25, "Si": -0.62}}, "search": {"starts": 1}}], "off its composition": {"about": "The host's chemical potentials are those of dilute vacancies and antisites (and of any self-interstitials that were calculated) at a low temperature. An excess is held by the commonest of them, as long as that has under 2% of its sites at 400 °C. Near that limit, or near a switch, several defects share it. In our tests the given value was then up to 45% off at that limit, and up to severalfold or more at a switch. No second phase is allowed for, so a real compound may not get that far off its composition.", "energies of formation at the exact composition, eV": {"Ti begun between the sites, with a host atom displaced": {"r²SCAN": 3.81, "PBEsol": 4.08, "RPBE": 3.78}, "Si begun between the sites, with a host atom displaced": {"r²SCAN": 2.36, "PBEsol": 2.53, "RPBE": 2.35}, "a vacancy on the Ti site": {"r²SCAN": 2.5, "PBEsol": 2.48, "RPBE": 2.26}, "a vacancy on the Si site": {"r²SCAN": 2.47, "PBEsol": 2.71, "RPBE": 2.32}, "Ti on the Si site": {"r²SCAN": 2.36, "PBEsol": 2.48, "RPBE": 2.26}, "Si on the Ti site": {"r²SCAN": 3.13, "PBEsol": 2.82, "RPBE": 2.78}}, "an excess of Ti": {"is held by": {"r²SCAN": "Ti on the Si site", "PBEsol": "Ti on the Si site", "RPBE": "Ti on the Si site"}, "added resistivity in the dilute limit, µΩ·cm for each at.% more Ti": {"r²SCAN": 26.7, "PBEsol": 27.8, "RPBE": 27.2}}, "the switch for Si": "As the excess grows another defect takes it over, unless a second phase forms first. In equilibrium at 400 °C, with no vibrations, the fraction of their sites that each has at that switch is about 3e-14 in PBEsol and 7e-10 in RPBE. In r²SCAN there's more than one switch, as between about 3e-17 and 4e-10 the excess is held by a vacancy on the Ti site, which adds 49.8 µΩ·cm for each at.%. The values that follow are for below the first switch and above the last.", "an excess of Si, below the switch": {"is held by": {"r²SCAN": "Si begun between the sites, with a host atom displaced", "PBEsol": "a vacancy on the Ti site", "RPBE": "a vacancy on the Ti site"}, "added resistivity in the dilute limit, µΩ·cm for each at.% more Si": {"r²SCAN": 26.5, "PBEsol": 51.3, "RPBE": 49.6}}, "an excess of Si, above the switch": {"is held by": {"r²SCAN": "Si on the Ti site", "PBEsol": "Si on the Ti site", "RPBE": "Si on the Ti site"}, "added resistivity in the dilute limit, µΩ·cm for each at.% more Si": {"r²SCAN": 22.5, "PBEsol": 23.1, "RPBE": 23.0}}}, "series": ["The resistivity of compounds for wiring that are off their composition", "The resistivity of self-interstitials in conductors for wiring", "The resistivity of vacancies in conductors for wiring", "The resistivity of antisites in conductors for wiring"], "structures, in r²SCAN": {"crystal": {"primitive vectors, Å": [[2.3894, 4.1146, 0.0], [-2.3894, 4.1146, 0.0], [2.3894, 0.0, 4.2614]], "atoms, Å": ["Ti 1.1947 6.172 2.1307", "Ti 0 4.1146 0", "Si 1.1947 0.7206 2.1307", "Si 1.1947 3.394 2.1307", "Si 0 1.3367 0", "Si 0 6.8926 0"], "supercell, in primitive vectors": [[2, 0, 2], [-4, 2, 2], [2, -4, -2]]}, "Ti begun between the sites, with a host atom displaced": {"place in the crystal, Å": [0.597, 3.086, 3.196], "nearest atoms, from there": ["Ti 0 0 0", "Si -1.494 -0.844 1.687", "Si 1.494 0.844 -1.687", "Ti 1.949 1.155 1.082", "Ti -1.949 -1.155 -1.082", "Si 0.563 -2.362 -1.112", "Si -0.563 2.362 1.112", "Si -1.803 1.697 -1.073", "Si 1.803 -1.697 1.073", "Ti -0.617 -3.124 1.039", "Ti 0.617 3.124 -1.039", "Ti 3.024 -1.035 -1.067", "Ti -3.024 1.035 1.067", "Ti 0.587 -1.008 3.188", "Ti -0.587 1.008 -3.188", "Si -0.612 -1.731 -3.207", "Si 0.612 1.731 3.207", "Si 3.289 1.996 -0.918", "Si -3.289 -1.996 0.918", "Si 1.951 -0.582 -3.409", "Si -1.951 0.582 3.409", "Si 4.23 -0.275 1.068", "Si -4.23 0.275 -1.068", "Si 3.013 0.308 3.214", "Si 1.819 3.875 1.084", "Si -1.819 -3.875 -1.084", "Si -3.013 -0.308 -3.214"]}, "Si begun between the sites, with a host atom displaced": {"place in the crystal, Å": [0.251, 3.855, 2.754], "nearest atoms, from there": ["Si 0 0 0", "Si -1.725 1.204 -0.777", "Si -0.436 -1.387 1.721", "Si 1.885 0 -1.247", "Si -0.186 1.76 1.617", "Ti -1.517 -1.852 -0.611", "Ti 2.144 0.267 1.449", "Ti 0.942 2.369 -0.624", "Ti -0.259 0.267 -2.696", "Ti -2.623 0.251 1.492", "Si 0.942 -3.159 -0.624", "Si 2.126 -2.506 1.488", "Si -0.242 -2.506 -2.735", "Si 3.609 1.205 -0.47", "Si 0.969 0.945 3.642", "Ti 3.401 -1.852 -0.635", "Si 2.071 1.76 -2.864", "Si -3.875 -0.472 -0.625", "Si -2.663 -1.076 -2.751", "Si -1.47 -0.419 3.679", "Si 2.32 -1.388 -2.968", "Si -2.711 -2.58 1.514", "Si -1.469 3.717 -0.613", "Si 2.176 3.074 1.516", "Si -0.292 3.074 -2.763", "Ti -0.262 -3.914 1.502", "Ti 0.966 -1.816 3.672"]}, "a vacancy on the Ti site": {"place in the crystal, Å": [1.195, 6.172, 2.131], "nearest atoms, from there": ["Si 1.106 -0.643 -2.052", "Si -1.106 0.643 -2.052", "Si 1.106 0.643 2.052", "Si -1.106 -0.643 2.052", "Si 2.377 -1.345 0.024", "Si 2.377 1.345 -0.024", "Si -2.377 -1.345 -0.024", "Si -2.377 1.345 0.024", "Si 0 2.788 0", "Si 0 -2.788 0", "Ti 1.2 2.094 -2.155", "Ti -1.2 -2.094 -2.155", "Ti 1.2 -2.094 2.155", "Ti -1.2 2.094 2.155", "Si -1.192 3.372 -2.122", "Si 1.192 3.372 2.122", "Si -1.192 -3.372 2.122", "Si 1.192 -3.372 -2.122", "Si -3.577 -0.723 -2.136", "Si -3.577 0.723 2.136", "Si 3.577 0.723 -2.136", "Si 3.577 -0.723 2.136", "Si 0.016 -1.319 -4.257", "Si -0.016 1.319 -4.257", "Si -0.016 -1.319 4.257", "Si 0.016 1.319 4.257"]}, "a vacancy on the Si site": {"place in the crystal, Å": [1.195, 0.721, 2.131], "nearest atoms, from there": ["Ti -1.177 -0.699 2.124", "Ti 1.177 -0.699 -2.124", "Si -1.195 0.603 -2.147", "Si 1.195 0.603 2.147", "Si 0 2.602 0", "Si 2.326 -1.399 0.016", "Si -2.326 -1.399 -0.016", "Ti 2.409 1.335 0.005", "Ti -2.409 1.335 -0.005", "Ti 0 -2.802 0", "Si -1.166 2.017 2.104", "Si 1.166 2.017 -2.104", "Si -1.174 -2.016 -2.113", "Si 1.174 -2.016 2.113", "Ti -1.196 3.387 -2.125", "Ti 1.196 3.387 2.125", "Si -3.589 0.614 2.13", "Si 3.589 0.614 -2.13", "Ti 3.593 -0.727 2.134", "Ti -3.593 -0.727 -2.134", "Si -1.194 -3.501 2.131", "Si 1.194 -3.501 -2.131", "Ti 0.002 1.345 4.276", "Ti -0.002 1.345 -4.276", "Si -0.005 -1.437 4.271", "Si 0.005 -1.437 -4.271"]}, "Ti on the Si site": {"place in the crystal, Å": [1.195, 0.721, 2.131], "nearest atoms, from there": ["Ti 0 -0.108 0", "Si -1.191 0.646 -2.187", "Si 1.191 0.646 2.187", "Si 0 2.637 0", "Ti -1.233 -0.732 2.229", "Ti 1.233 -0.732 -2.229", "Si 2.365 -1.428 -0.041", "Si -2.365 -1.428 0.041", "Ti 2.426 1.343 0.016", "Ti -2.426 1.343 -0.016", "Ti 0 -2.878 0", "Si -1.148 -2 -2.097", "Si 1.148 -2 2.097", "Si -1.162 1.981 2.111", "Si 1.162 1.981 -2.111", "Ti -1.196 3.403 -2.14", "Ti 1.196 3.403 2.14", "Si -3.593 0.607 2.148", "Si 3.593 0.607 -2.148", "Ti 3.584 -0.727 2.129", "Ti -3.584 -0.727 -2.129", "Si -1.213 -3.517 2.152", "Si 1.213 -3.517 -2.152", "Ti -0.007 1.352 4.301", "Ti 0.007 1.352 -4.301", "Si 0.009 -1.432 4.295", "Si -0.009 -1.432 -4.295"]}, "Si on the Ti site": {"place in the crystal, Å": [1.195, 6.172, 2.131], "nearest atoms, from there": ["Si 0 0.58 0", "Si 1.139 -0.757 -2.106", "Si -1.139 -0.757 2.106", "Si -1.211 0.7 -2.147", "Si 1.211 0.7 2.147", "Si 2.422 -1.413 0.036", "Si -2.422 -1.413 -0.036", "Si 0 -2.841 0", "Si 2.504 1.423 -0.027", "Si -2.504 1.423 0.027", "Si 0 3.052 0", "Ti 1.163 2.056 -2.087", "Ti -1.163 2.056 2.087", "Ti -1.196 -2.088 -2.154", "Ti 1.196 -2.088 2.154", "Si -1.195 -3.398 2.126", "Si 1.195 -3.398 -2.126", "Si -1.217 3.395 -2.149", "Si 1.217 3.395 2.149", "Si -3.587 0.715 2.148", "Si 3.587 0.715 -2.148", "Si -3.591 -0.732 -2.15", "Si 3.591 -0.732 2.15", "Si 0 1.317 -4.26", "Si 0 1.317 4.26", "Si 0.001 -1.321 -4.278", "Si -0.001 -1.321 4.278"]}}, "run_times": ["r²SCAN relaxation of the perfect crystal (6 atoms): 26 s on 8 vCPUs (AMD EPYC).", "r²SCAN relaxations from several starts, without symmetry, in the DFT code, 6 runs (95 to 97 atoms): 347 to 2,691 s each on 16 vCPUs (AMD EPYC).", "r²SCAN search for lower electronic states in the DFT code, 6 runs (95 to 97 atoms): 264 to 705 s each on 16 vCPUs (AMD EPYC).", "PBEsol stresses of the perfect crystal, for its volume, in the DFT code (6 atoms): 46 s on 8 vCPUs (AMD EPYC).", "PBEsol search for lower electronic states in the DFT code, 6 runs (95 to 97 atoms): 138 to 284 s each on 16 vCPUs (AMD EPYC).", "RPBE stresses of the perfect crystal, for its volume, in the DFT code (6 atoms): 32 s on 8 vCPUs (AMD EPYC).", "RPBE search for lower electronic states in the DFT code, 6 runs (95 to 97 atoms): 138 to 263 s each on 16 vCPUs (AMD EPYC).", "r²SCAN relaxation, 8 runs (191 to 193 atoms): 215 to 600 s each on 16 vCPUs (AMD EPYC).", "r²SCAN residual resistivity in the DFT code, 16 runs (95 to 193 atoms): 101 to 711 s each on 16 vCPUs (AMD EPYC).", "PBEsol residual resistivity in the DFT code, 6 runs (191 to 193 atoms): 167 to 381 s each on 16 vCPUs (AMD EPYC).", "RPBE residual resistivity in the DFT code, 6 runs (191 to 193 atoms): 191 to 371 s each on 16 vCPUs (AMD EPYC).", "LAK stresses of the perfect crystal, for its volume, in the DFT code (6 atoms): 49 s on 8 vCPUs (AMD EPYC).", "LAK residual resistivity in the DFT code, 6 runs (191 to 193 atoms): 253 to 484 s each on 16 vCPUs (AMD EPYC).", "r²SCAN single point on the perfect supercell in the DFT code, 2 runs (96 to 192 atoms): 23 to 41 s each on 16 vCPUs (AMD EPYC).", "PBEsol single point on the perfect supercell in the DFT code (192 atoms): 27 s on 16 vCPUs (AMD EPYC).", "RPBE single point on the perfect supercell in the DFT code (192 atoms): 26 s on 16 vCPUs (AMD EPYC).", "r²SCAN stresses of the perfect crystal, for its volume, in the DFT code (6 atoms): 47 s on 8 vCPUs (AMD EPYC)."]}